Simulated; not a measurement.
{"formula": "CeB2O4Br", "space_group": "P-1", "property": "orbital make-up of the electronic states", "method": {"name": "r²SCAN+U (U = 1 eV on Ce), with Löwdin's projections of the states", "program": "dft", "known_error": "We haven't tested it with a U on an f shell, and without a U another choice of orbitals often changes a share by 10 to 60% of itself, and typically moves a centre by 0.1 eV, or by 0.3 for an early metal's d and 0.7 for a metal's p."}, "notes": ["The DFT code projects the states on free atoms' orbitals, made orthogonal by Löwdin's method, and our own script averages over energy, so counts and shares are approximate.", "A shell's centre is the mean energy of the middle 80% of its filled states, over all its element's atoms, and its marks are the means around their 10% and 90% points. Its count includes its share of the bonds, so a formally empty shell has one too.", "Energies are from the valence-band top, and states are counted down to −12 eV. A shell may have gaps between its marks, so its centre is a mean and needn't be a level. Weight in a distant band can pull a mark far out, and the centre too.", "The U lowers the filled states of the shell that it acts on and raises the empty ones, so these figures depend on its size.", "The shares of the highest filled and the lowest empty state are means over any states that are degenerate with them. Those within 0.3 eV can differ, since a flatter band nearby can outweigh that state.", "Most metals' empty p shells aren't projected on, so their neighbours' counts and shares take in part of that weight.", "The d shell of Ce is wide enough to take in part of the neighbours' states, so its weight in the filled states can be too high.", "These states are calculated without spin–orbit coupling, which would split Br 4p and Ce 4f.", "The remaining notes are on the crystal's structure and ground state.", "In our tests on UO₂, CeO₂ and CeF₃, the gap in r²SCAN+U was about 1 to 3 eV too narrow (against the measured gaps in Chen and Kaltsoyannis, J. Phys. Chem. C 126, 11426, 2022; Lukens et al., Chemical Science, 2023; and Itoh et al., Journal of Luminescence, 2009).", "r²SCAN+U can choose the wrong magnetic order, or give one to a crystal that really has none."], "caution": "Some of these results are doubtful; see the notes after them.", "values": {"filled_shells": {"Ce 5d": {"electrons_per_atom": 1.1, "centre_eV": -4.38, "lower_mark_eV": -7.2, "upper_mark_eV": -2.3}, "Ce 4f": {"electrons_per_atom": 1.2, "centre_eV": -0.23, "lower_mark_eV": -2.8, "upper_mark_eV": 0.0}, "B 2p": {"electrons_per_atom": 1.1, "centre_eV": -7.27, "lower_mark_eV": -10.2, "upper_mark_eV": -4.6}, "O 2p": {"electrons_per_atom": 4.8, "centre_eV": -5.28, "lower_mark_eV": -9.6, "upper_mark_eV": -3.0}, "Br 4p": {"electrons_per_atom": 5.4, "centre_eV": -2.33, "lower_mark_eV": -3.5, "upper_mark_eV": -1.4}}, "shares_within_0.3_eV_of_the_valence_band_top_percent": {"Ce 4f": 97, "Br 4p": 2, "O 2p": 1}, "shares_within_0.3_eV_of_the_conduction_band_bottom_percent": {"Ce 4f": 97, "Ce 5d": 1, "O 2p": 1}, "shares_of_the_highest_filled_state_percent": {"Ce 4f": 94, "Br 4p": 4, "O 2p": 1}, "shares_of_the_lowest_empty_state_percent": {"Ce 4f": 99, "Ce 5d": 1}, "other_spins_edge_below_the_valence_band_top_eV": 0.92, "other_spins_edge_above_the_conduction_band_bottom_eV": 0.85, "top_and_bottom_have_opposite_spins": false}, "structure": {"cell": {"a": 4.227, "b": 6.635, "c": 8.441, "alpha": 81.93, "beta": 89.3, "gamma": 72.16}, "sites": [["Ce", "2i", 0.209, 0.0361, 0.2123], ["B", "2i", 0.1669, 0.3495, 0.8588], ["B", "2i", 0.4366, 0.4383, 0.185], ["O", "2i", 0.0983, 0.4649, 0.1691], ["O", "2i", 0.161, 0.1536, 0.9228], ["O", "2i", 0.3665, 0.7626, 0.7993], ["O", "2i", 0.4788, 0.3744, 0.8282], ["Br", "2i", 0.1437, 0.2133, 0.5433]], "relaxed_in": "r²SCAN+U (U = 1 eV on Ce)", "starting_structure": "a calculated one from the Open Quantum Materials Database"}, "ground_state": {"method": "r²SCAN+U", "program": "dft", "energy_above_hull_meV_per_atom": 0, "magnetic_order": "ferromagnetic", "kind_of_order_is_decided_in_this_method": false}, "notes_on_the_results": {"notes": ["What a shell has below the lowest energy that is counted, as in the 2s bands of N, O and F, is left out, so its count can be short. That limit may run through a band here, so the marks and centres of B 2p may depend on it.", "The remaining notes are on the crystal's structure and ground state.", "The magnetic order is undecided, since the lowest states are too close to rank with confidence.", "The gap depends on the order: in r²SCAN+U and on the same k-points, another state, with opposed spins and no net moment, has a gap that is 0.06 eV wider.", "The electrons with a U may settle in several states, and this is the lowest that a search found in this cell."]}, "run_times": {"this_property": ["r²SCAN+U single point with density of states (16 atoms, 72 k-points, 882-point k-mesh for the density of states, spin-polarised): 2.8 min on 16 vCPUs (Intel Xeon)."]}}